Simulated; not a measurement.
{"material": "ZrRh₃ on Ga₂AsP(001)", "family": "metallic compounds on III–V and II–VI semiconductors", "design": {"semiconductor": "Ga2AsP", "face": "(001)", "contact": "ZrRh3"}, "name": "ZrRh₃ on Ga₂AsP(001)", "semiconductor": "Ga2AsP", "semiconductor_face": "(001)", "contact": "ZrRh3", "contact_structure": "relaxed from COD 1539035", "contact_space_group": "Pm-3m", "spin": "none, so any magnetic order is left out", "terminating_element": null, "segregated_element": null, "method": "Periodic cells of alternating semiconductor and contact, each with two interfaces and its own orientation of the contact, which takes the strain. The learned potential PET-MAD chose each cell's endings and arrangement. Our DFT code then relaxed all but the semiconductor's middle in r²SCAN (PAW, 480 eV). A barrier joins r²SCAN's Fermi level to the bulk's HSE06 band edges through the electrostatic potential in that middle, with spin–orbit coupling in the valence edge. It and the interface energy are means of the cell's two interfaces. The interface energy is against the bulk semiconductor and the strained contact, whose strain energy is the learned potential's, at the chemical potentials given, which are in the middle of any range that is left free, and against the pure element for any added atoms. That with no reservoir has each cell at the potentials that favour it least, of those that the two crystals allow with the difference between the two mixed elements held as given. A relaxation has settled once its forces are under 0.12 eV/Å and the next step promises under 0.03 eV, or once they are under 0.35 eV/Å and two steps have gained under 0.03 eV.", "check_against_measurements": {"summary": "This method failed its comparison with measurements on such contacts. Against 47 published barriers of cleanly laid contacts on III–V crystals, nearly all pure metals and two on an antimony-covered face, it was 0.30 eV off (root mean square), and 0.19 eV too low on average. The difference between two contacts on one crystal was 0.22 eV off, which is worse than the 0.17 eV of predicting none, though the difference between two semiconductors under one metal did beat that. These compounds, the ordered alloys and interface energies are unchecked. So these values are this method's, and aren't known to be a real contact's.", "properties": {}}, "notes": ["arsenic's chemical potential is against its layers as r²SCAN relaxed them, which lie much further apart than in grey arsenic", "every interface is clean and at 0 K; the search lets the outer 3 to 4 Å of each crystal mix, which for a reactive metal can take up most or all of the contact, as that may be only 11 Å thick", "the search is short and can miss the lowest arrangement, and the barriers have no image lowering or band bending", "the k-mesh is shifted to leave out the zone's centre, so states at a band's very edge aren't sampled; a negative barrier means that the Fermi level lies in the band, and its size is rough", "VASP supplied the band edges' small steps from the k-mesh to the true extrema, and the spin–orbit shift", "the two mixed elements' chemical potentials differ as the energies of formation of GaAs and GaP do, or as nearly as the contact allows", "Ga₂AsP is an ordered crystal, which stands for the alloy with equal parts"], "caution": "Some of these results are doubtful; see the notes after them.", "electron_barrier_eV": 1.01, "hole_barrier_eV": 0.8, "hse06_band_gap_eV": 1.81, "interface_energy_J_per_m2": 0.08, "interface_energy_with_no_reservoir_J_per_m2": 0.34, "values_are": "means over the cells", "cells_without_a_result": 0, "barrier_standard_error_eV": 0.23, "barrier_standard_error_is": "from these cells' scatter", "chemical_potentials_against_the_elements_eV": {"Ga": -0.44, "As": -0.44, "P": -0.59, "Zr": -1.49, "Rh": -0.5}, "cells": [{"contact_face": "(100)", "contact_strains_percent": [0.0, 0.0], "area_angstrom2": 61.8, "formula": "As20Ga36P20Rh48Zr16", "electron_barrier_eV": 0.78, "hole_barrier_eV": 1.03, "interface_energy_J_per_m2": 0.0, "k_mesh": [4, 4, 1], "largest_force_eV_per_angstrom": 0.089, "relaxation_settled": true, "thickest_mixed_layer_angstrom": 0.0, "contact_atoms": 64, "contact_atoms_over_3.6_angstrom_from_the_semiconductors": 44, "structure_from_the_learned_potential": {"lattice_angstrom": [[7.861, 0.0, 0.0], [0.0, 7.861, 0.0], [3.928, -1.951, 42.017]], "species": ["Rh", "Rh", "Rh", "Rh", "Zr", "Zr", "Zr", "Zr", "Rh", "Rh", "Rh", "Rh", "Rh", "Rh", "Rh", "Rh", "P", "P", "P", "P", "Ga", "Ga", "Ga", "Ga", "As", "As", "As", "As", "Ga", "Ga", "Ga", "Ga", "P", "P", "P", "P", "Ga", "Ga", "Ga", "Ga", "As", "As", "As", "As", "Ga", "Ga", "Ga", "Ga", "P", "P", "P", "P", "Ga", "Ga", "Ga", "Ga", "As", "As", "As", "As", "Ga", "Ga", "Ga", "Ga", "P", "P", "P", "P", "Ga", "Ga", "Ga", "Ga", "As", "As", "As", "As", "Ga", "Ga", "Ga", "Ga", "P", "P", "P", "P", "Ga", "Ga", "Ga", "Ga", "As", "As", "As", "As", "Rh", "Rh", "Rh", "Rh", "Zr", "Zr", "Zr", "Zr", "Rh", "Rh", "Rh", "Rh", "Rh", "Rh", "Rh", "Rh", "Zr", "Zr", "Zr", "Zr", "Rh", "Rh", "Rh", "Rh", "Rh", "Rh", "Rh", "Rh", "Rh", "Rh", "Rh", "Rh", "Zr", "Zr", "Zr", "Zr", "Rh", "Rh", "Rh", "Rh", "Rh", "Rh", "Rh", "Rh", "Rh", "Rh", "Rh", "Rh"], "cartesian_positions_angstrom": [[5.898, 3.917, -15.854], [1.968, 7.848, -15.854], [1.968, 3.917, -15.854], [5.898, 7.848, -15.854], [3.932, 5.883, -15.82], [0.002, 1.952, -15.82], [3.932, 1.952, -15.82], [7.862, 5.883, -15.82], [1.969, 5.879, -13.814], [5.899, 1.949, -13.814], [1.969, 1.949, -13.814], [5.899, 5.879, -13.814], [0.003, 3.915, -13.778], [3.934, 7.846, -13.778], [3.934, 3.915, -13.778], [0.003, 7.846, -13.778], [5.898, 3.913, -12.632], [1.967, 7.844, -12.632], [1.967, 3.913, -12.632], [5.897, 7.844, -12.632], [0.001, 7.862, -11.166], [3.931, 7.862, -11.166], [0.001, 3.931, -11.166], [3.932, 3.931, -11.166], [3.93, 5.896, -9.748], [0.0, 5.896, -9.748], [3.93, 1.965, -9.748], [0.0, 1.965, -9.748], [1.965, 5.895, -8.304], [5.896, 5.895, -8.304], [1.965, 1.964, -8.304], [5.896, 1.964, -8.304], [5.895, -0.002, -6.965], [5.895, 3.929, -6.965], [1.965, 7.86, -6.965], [1.965, 3.929, -6.965], [0.0, 0.0, -5.61], [7.861, 3.931, -5.61], [3.93, 7.862, -5.61], [3.93, 3.931, -5.61], [0.0, 1.965, -4.171], [0.0, 5.896, -4.171], [3.93, 1.965, -4.171], [3.93, 5.896, -4.171], [5.896, 1.965, -2.731], [5.896, 5.896, -2.731], [1.965, 1.965, -2.731], [1.965, 5.896, -2.731], [5.896, 0.0, -1.39], [5.896, 3.931, -1.39], [1.965, 7.862, -1.39], [1.965, 3.931, -1.39], [0.0, 0.0, -0.048], [7.861, 3.931, -0.048], [3.93, 7.862, -0.048], [3.93, 3.931, -0.048], [0.0, 1.965, 1.39], [0.0, 5.896, 1.39], [3.93, 1.965, 1.39], [3.93, 5.896, 1.39], [5.896, 1.965, 2.83], [5.896, 5.896, 2.83], [1.965, 1.965, 2.83], [1.965, 5.896, 2.83], [5.896, 0.0, 4.172], [5.896, 3.931, 4.172], [1.965, 7.862, 4.172], [1.965, 3.931, 4.172], [0.0, 0.0, 5.513], [7.861, 3.931, 5.513], [3.93, 7.862, 5.513], [3.93, 3.931, 5.513], [-0.002, 1.965, 6.958], [-0.002, 5.895, 6.959], [3.93, 1.965, 6.959], [3.93, 5.895, 6.959], [5.894, 5.897, 8.385], [5.895, 1.966, 8.384], [1.964, 1.966, 8.383], [1.964, 5.896, 8.384], [1.965, 3.93, 9.739], [1.965, 7.861, 9.739], [5.895, 7.861, 9.74], [5.895, 3.93, 9.74], [3.93, 3.929, 11.063], [3.93, 7.86, 11.064], [0.0, 7.86, 11.063], [-0.0, 3.93, 11.063], [-0.002, 1.963, 12.581], [3.928, 5.894, 12.581], [-0.002, 5.894, 12.581], [3.928, 1.963, 12.581], [1.963, 1.963, 14.301], [5.894, 1.963, 14.301], [1.963, 5.894, 14.301], [5.894, 5.893, 14.301], [-0.002, 3.929, 14.524], [3.928, 3.929, 14.524], [3.928, 7.86, 14.524], [7.858, 7.86, 14.524], [-0.001, 5.894, 16.33], [-0.001, 1.963, 16.33], [3.929, 1.963, 16.33], [3.929, 5.894, 16.33], [5.894, 3.927, 16.343], [1.963, 7.858, 16.343], [1.963, 3.927, 16.343], [5.894, 7.858, 16.343], [-0.002, 7.861, 18.334], [-0.002, 3.93, 18.334], [3.928, 7.861, 18.334], [3.928, 3.93, 18.334], [1.964, 1.964, 18.312], [1.964, 5.894, 18.312], [5.895, 1.964, 18.312], [5.895, 5.894, 18.312], [1.965, 7.859, 20.28], [1.965, 3.928, 20.28], [5.895, 7.859, 20.28], [5.895, 3.928, 20.28], [-0.0, 1.964, 20.284], [-0.0, 5.895, 20.284], [3.93, 1.964, 20.284], [3.93, 5.895, 20.284], [-0.002, 7.862, 22.25], [-0.002, 3.931, 22.25], [3.928, 7.862, 22.25], [3.929, 3.931, 22.25], [1.965, 1.965, 22.249], [1.965, 5.896, 22.249], [5.895, 1.965, 22.249], [5.895, 5.896, 22.249], [1.965, 7.86, 24.207], [1.965, 3.93, 24.207], [5.895, 7.86, 24.207], [5.895, 3.93, 24.207], [0.0, 1.965, 24.214], [0.0, 5.896, 24.214], [3.931, 1.965, 24.214], [3.931, 5.896, 24.214]]}, "structure_relaxed_in_r2scan": {"lattice_angstrom": [[7.861, 0.0, 0.0], [0.0, 7.861, 0.0], [3.927, -1.953, 41.952]], "species": ["Rh", "Rh", "Rh", "Rh", "Zr", "Zr", "Zr", "Zr", "Rh", "Rh", "Rh", "Rh", "Rh", "Rh", "Rh", "Rh", "P", "P", "P", "P", "Ga", "Ga", "Ga", "Ga", "As", "As", "As", "As", "Ga", "Ga", "Ga", "Ga", "P", "P", "P", "P", "Ga", "Ga", "Ga", "Ga", "As", "As", "As", "As", "Ga", "Ga", "Ga", "Ga", "P", "P", "P", "P", "Ga", "Ga", "Ga", "Ga", "As", "As", "As", "As", "Ga", "Ga", "Ga", "Ga", "P", "P", "P", "P", "Ga", "Ga", "Ga", "Ga", "As", "As", "As", "As", "Ga", "Ga", "Ga", "Ga", "P", "P", "P", "P", "Ga", "Ga", "Ga", "Ga", "As", "As", "As", "As", "Rh", "Rh", "Rh", "Rh", "Zr", "Zr", "Zr", "Zr", "Rh", "Rh", "Rh", "Rh", "Rh", "Rh", "Rh", "Rh", "Zr", "Zr", "Zr", "Zr", "Rh", "Rh", "Rh", "Rh", "Rh", "Rh", "Rh", "Rh", "Rh", "Rh", "Rh", "Rh", "Zr", "Zr", "Zr", "Zr", "Rh", "Rh", "Rh", "Rh", "Rh", "Rh", "Rh", "Rh", "Rh", "Rh", "Rh", "Rh"], "cartesian_positions_angstrom": [[5.898, 3.918, -15.816], [1.968, 7.849, -15.816], [1.968, 3.918, -15.816], [5.898, 7.849, -15.816], [3.933, 5.884, -15.808], [0.002, 1.953, -15.808], [3.933, 1.953, -15.808], [7.863, 5.884, -15.808], [1.967, 5.884, -13.81], [5.898, 1.954, -13.81], [1.967, 1.954, -13.81], [5.898, 5.884, -13.81], [0.002, 3.92, -13.767], [3.932, 7.85, -13.767], [3.932, 3.92, -13.767], [0.002, 7.85, -13.767], [5.897, 3.918, -12.65], [1.967, 7.849, -12.65], [1.967, 3.918, -12.65], [5.897, 7.849, -12.65], [0.002, 7.858, -11.182], [3.932, 7.858, -11.182], [0.002, 3.928, -11.182], [3.932, 3.928, -11.182], [3.931, 5.893, -9.754], [0.001, 5.893, -9.754], [3.931, 1.962, -9.754], [0.001, 1.962, -9.754], [1.966, 5.894, -8.306], [5.896, 5.894, -8.306], [1.966, 1.963, -8.306], [5.896, 1.963, -8.306], [5.896, -0.002, -6.958], [5.896, 3.929, -6.958], [1.965, 7.86, -6.958], [1.965, 3.929, -6.958], [0.0, 0.0, -5.61], [7.861, 3.931, -5.61], [3.93, 7.862, -5.61], [3.93, 3.931, -5.61], [0.0, 1.965, -4.171], [0.0, 5.896, -4.171], [3.93, 1.965, -4.171], [3.93, 5.896, -4.171], [5.896, 1.965, -2.731], [5.896, 5.896, -2.731], [1.965, 1.965, -2.731], [1.965, 5.896, -2.731], [5.896, 0.0, -1.39], [5.896, 3.931, -1.39], [1.965, 7.862, -1.39], [1.965, 3.931, -1.39], [0.0, 0.0, -0.048], [7.861, 3.931, -0.048], [3.93, 7.862, -0.048], [3.93, 3.931, -0.048], [0.0, 1.965, 1.39], [0.0, 5.896, 1.39], [3.93, 1.965, 1.39], [3.93, 5.896, 1.39], [5.896, 1.965, 2.83], [5.896, 5.896, 2.83], [1.965, 1.965, 2.83], [1.965, 5.896, 2.83], [5.896, 0.0, 4.172], [5.896, 3.931, 4.172], [1.965, 7.862, 4.172], [1.965, 3.931, 4.172], [0.0, 0.0, 5.513], [7.861, 3.931, 5.513], [3.93, 7.862, 5.513], [3.93, 3.931, 5.513], [0.0, 1.965, 6.957], [0.0, 5.896, 6.957], [3.929, 1.965, 6.957], [3.929, 5.896, 6.957], [5.895, 5.896, 8.403], [5.895, 1.965, 8.403], [1.964, 1.965, 8.406], [1.964, 5.896, 8.405], [1.964, 3.931, 9.752], [1.964, 7.861, 9.751], [5.894, 7.861, 9.748], [5.894, 3.931, 9.748], [3.93, 3.93, 11.091], [3.93, 7.861, 11.091], [-0.002, 7.861, 11.091], [-0.002, 3.93, 11.091], [-0.001, 1.964, 12.579], [3.929, 5.895, 12.579], [-0.001, 5.895, 12.579], [3.929, 1.964, 12.579], [1.964, 1.965, 14.283], [5.894, 1.965, 14.283], [1.964, 5.895, 14.283], [5.894, 5.895, 14.283], [-0.002, 3.93, 14.551], [3.929, 3.93, 14.551], [3.929, 7.861, 14.551], [7.859, 7.861, 14.551], [-0.001, 5.895, 16.32], [-0.001, 1.964, 16.32], [3.929, 1.964, 16.32], [3.929, 5.895, 16.32], [5.894, 3.93, 16.337], [1.964, 7.861, 16.337], [1.964, 3.93, 16.337], [5.894, 7.861, 16.337], [-0.002, 7.861, 18.346], [-0.002, 3.93, 18.346], [3.929, 7.861, 18.346], [3.929, 3.93, 18.346], [1.964, 1.965, 18.31], [1.964, 5.896, 18.31], [5.894, 1.965, 18.31], [5.894, 5.896, 18.31], [1.964, 7.861, 20.276], [1.964, 3.93, 20.276], [5.894, 7.861, 20.276], [5.894, 3.93, 20.276], [-0.001, 1.965, 20.272], [-0.001, 5.896, 20.272], [3.929, 1.965, 20.272], [3.929, 5.896, 20.272], [-0.001, 7.861, 22.233], [-0.001, 3.93, 22.233], [3.929, 7.861, 22.233], [3.929, 3.93, 22.233], [1.964, 1.965, 22.235], [1.964, 5.896, 22.235], [5.894, 1.965, 22.235], [5.894, 5.896, 22.235], [1.964, 7.861, 24.192], [1.964, 3.93, 24.192], [5.894, 7.861, 24.192], [5.894, 3.93, 24.192], [-0.001, 1.965, 24.19], [-0.001, 5.896, 24.19], [3.929, 1.965, 24.19], [3.929, 5.896, 24.19]]}}, {"contact_face": "(100)", "contact_strains_percent": [0.0, 0.0], "area_angstrom2": 77.2, "formula": "As25Ga45P25Rh50Zr17", "electron_barrier_eV": 1.24, "hole_barrier_eV": 0.57, "interface_energy_J_per_m2": 0.16, "k_mesh": [4, 4, 1], "largest_force_eV_per_angstrom": 0.077, "relaxation_settled": true, "thickest_mixed_layer_angstrom": 2.1, "contact_atoms": 67, "contact_atoms_over_3.6_angstrom_from_the_semiconductors": 29, "structure_from_the_learned_potential": {"lattice_angstrom": [[-7.861, 3.931, 0.0], [-3.93, -7.861, 0.0], [-1.834, 5.324, 39.207]], "species": ["Zr", "Zr", "Rh", "Rh", "Rh", "Zr", "Zr", "Zr", "Rh", "Rh", "P", "P", "P", "Rh", "Rh", "P", "Rh", "Rh", "Rh", "Rh", "Rh", "P", "Rh", "Ga", "Zr", "Ga", "Ga", "Ga", "Ga", "As", "As", "As", "As", "As", "Ga", "Ga", "Ga", "Ga", "Ga", "P", "P", "P", "P", "P", "Ga", "Ga", "Ga", "Ga", "Ga", "As", "As", "As", "As", "As", "Ga", "Ga", "Ga", "Ga", "Ga", "P", "P", "P", "P", "P", "Ga", "Ga", "Ga", "Ga", "Ga", "As", "As", "As", "As", "As", "Ga", "Ga", "Ga", "Ga", "Ga", "P", "P", "P", "P", "P", "Ga", "Ga", "Ga", "Ga", "Ga", "As", "As", "As", "As", "As", "Ga", "Ga", "Ga", "Ga", "Ga", "P", "P", "P", "P", "P", "Ga", "As", "Ga", "Ga", "Zr", "As", "Ga", "Rh", "As", "Rh", "Rh", "As", "As", "Rh", "Rh", "Rh", "Rh", "Ga", "Rh", "Rh", "Zr", "Zr", "Rh", "Zr", "Rh", "Zr", "Zr", "Rh", "Rh", "Rh", "Rh", "Rh", "Rh", "Rh", "Rh", "Rh", "Rh", "Rh", "Zr", "Zr", "Zr", "Zr", "Zr", "Rh", "Rh", "Rh", "Rh", "Rh", "Rh", "Rh", "Rh", "Rh", "Rh", "Rh", "Rh", "Rh", "Rh", "Rh"], "cartesian_positions_angstrom": [[-4.278, 0.8, -15.945], [-10.7, -3.729, -15.924], [-4.697, -1.885, -15.893], [-10.289, -1.059, -15.896], [-1.639, 0.559, -15.86], [-7.488, -1.465, -15.819], [-5.19, -4.621, -15.829], [-1.888, -2.243, -15.822], [-7.973, -4.277, -15.71], [-7.031, 1.357, -15.617], [-5.454, 2.427, -14.209], [-5.402, -2.408, -13.868], [-10.757, -1.887, -13.8], [-8.771, -0.341, -13.703], [-3.119, -0.7, -13.686], [-6.092, -6.456, -13.695], [-5.877, -0.282, -13.626], [-3.548, -3.637, -13.528], [-0.354, -0.034, -13.521], [-6.344, -4.216, -13.033], [-9.388, -3.517, -12.963], [-1.718, -2.266, -12.926], [-4.253, 1.723, -12.419], [-7.478, -1.795, -12.268], [-7.147, 1.562, -12.194], [-4.404, -0.492, -11.491], [-4.494, -4.024, -11.28], [-11.33, -3.718, -11.168], [-7.87, -4.081, -10.934], [-4.043, -2.111, -9.77], [-3.95, 1.661, -9.752], [-7.803, -1.923, -9.749], [-3.942, -5.827, -9.738], [-7.818, 1.977, -9.718], [-1.989, -1.941, -8.379], [-9.809, -1.897, -8.332], [-5.907, -5.956, -8.316], [-5.878, 1.966, -8.28], [-5.913, -1.972, -8.246], [-9.811, -3.895, -6.978], [-1.96, -3.886, -6.974], [-5.905, -3.973, -6.957], [-5.898, 0.002, -6.926], [-1.974, -0.03, -6.958], [-7.861, -3.931, -5.61], [-7.861, 0.0, -5.61], [-3.93, -3.931, -5.61], [-3.93, 0.0, -5.61], [0.0, 0.0, -5.61], [-7.861, -1.965, -4.171], [-7.861, 1.965, -4.171], [-3.93, -1.965, -4.171], [-3.93, 1.965, -4.171], [-3.93, -5.896, -4.171], [-9.826, -1.965, -2.731], [-1.965, -1.965, -2.731], [-5.896, -1.965, -2.731], [-5.896, 1.965, -2.731], [-5.896, -5.896, -2.731], [-9.826, -3.931, -1.39], [-1.965, -3.931, -1.39], [-5.896, -3.931, -1.39], [-5.896, 0.0, -1.39], [-1.965, 0.0, -1.39], [-7.861, -3.931, -0.048], [-7.861, 0.0, -0.048], [-3.93, -3.931, -0.048], [-3.93, 0.0, -0.048], [0.0, 0.0, -0.048], [-7.861, -1.965, 1.39], [-7.861, 1.965, 1.39], [-3.93, -1.965, 1.39], [-3.93, 1.965, 1.39], [-3.93, -5.896, 1.39], [-9.826, -1.965, 2.83], [-1.965, -1.965, 2.83], [-5.896, -1.965, 2.83], [-5.896, 1.965, 2.83], [-5.896, -5.896, 2.83], [-9.826, -3.931, 4.172], [-1.965, -3.931, 4.172], [-5.896, -3.931, 4.172], [-5.896, 0.0, 4.172], [-1.965, 0.0, 4.172], [-7.861, -3.931, 5.513], [-7.861, 0.0, 5.513], [-3.93, -3.931, 5.513], [-3.93, 0.0, 5.513], [0.0, 0.0, 5.513], [-7.917, -1.97, 6.965], [-7.829, 1.964, 6.915], [-3.984, -1.956, 6.962], [-3.89, 1.972, 6.964], [-3.884, -5.908, 6.95], [-1.948, -1.923, 8.295], [-5.812, -5.928, 8.392], [-5.879, 1.994, 8.378], [-5.991, -1.97, 8.414], [-9.843, -2.031, 8.483], [-6.05, 0.048, 9.726], [-5.835, -3.962, 9.751], [-1.939, -0.039, 9.725], [-2.004, -3.834, 9.755], [-9.8, -4.005, 9.85], [-4.015, -0.348, 10.898], [-3.962, -3.14, 11.024], [-7.883, 3.746, 11.231], [-7.964, 0.659, 11.238], [-7.737, -4.71, 11.502], [-7.39, -2.051, 11.937], [-10.162, -1.578, 12.031], [-3.926, 0.627, 13.105], [-5.825, -5.841, 13.214], [-8.095, 2.238, 13.209], [-3.479, -3.82, 13.363], [-2.646, -1.562, 13.391], [-5.713, 2.32, 13.411], [-3.725, -6.819, 13.454], [-8.429, -0.438, 13.49], [-6.124, -3.459, 13.51], [-8.85, -3.246, 13.517], [-5.838, -0.878, 13.614], [-1.849, -2.772, 15.476], [-4.959, -5.167, 15.489], [-10.079, -1.595, 15.502], [-7.692, -4.796, 15.507], [-10.492, -4.394, 15.506], [-1.456, -0.022, 15.521], [-7.317, -2.006, 15.532], [-7.03, 0.76, 15.633], [-4.569, -2.459, 15.66], [-4.281, 0.27, 15.669], [-3.809, -6.744, 17.456], [-3.016, -1.236, 17.512], [-6.177, -3.618, 17.487], [-5.387, 1.91, 17.498], [-8.543, -0.456, 17.498], [-8.161, 2.323, 17.482], [-3.4, -4.003, 17.498], [-6.555, -6.356, 17.474], [-5.809, -0.865, 17.547], [-8.92, -3.218, 17.45], [-1.453, -0.051, 19.468], [-4.599, -2.432, 19.47], [-7.741, -4.791, 19.446], [-6.974, 0.747, 19.453], [-10.113, -1.643, 19.456], [-10.498, -4.379, 19.46], [-1.86, -2.807, 19.473], [-4.983, -5.183, 19.463], [-4.197, 0.333, 19.477], [-7.362, -2.039, 19.459], [-3.831, -6.751, 21.457], [-3.023, -1.244, 21.448], [-6.167, -3.62, 21.442], [-5.381, 1.908, 21.428], [-8.557, -0.434, 21.416], [-8.153, 2.277, 21.469], [-3.436, -4.0, 21.449], [-6.533, -6.345, 21.471], [-5.823, -0.827, 21.407], [-8.887, -3.228, 21.393]]}, "structure_relaxed_in_r2scan": {"lattice_angstrom": [[-7.861, 3.931, 0.0], [-3.93, -7.861, 0.0], [-1.81, 5.313, 39.192]], "species": ["Zr", "Zr", "Rh", "Rh", "Rh", "Zr", "Zr", "Zr", "Rh", "Rh", "P", "P", "P", "Rh", "Rh", "P", "Rh", "Rh", "Rh", "Rh", "Rh", "P", "Rh", "Ga", "Zr", "Ga", "Ga", "Ga", "Ga", "As", "As", "As", "As", "As", "Ga", "Ga", "Ga", "Ga", "Ga", "P", "P", "P", "P", "P", "Ga", "Ga", "Ga", "Ga", "Ga", "As", "As", "As", "As", "As", "Ga", "Ga", "Ga", "Ga", "Ga", "P", "P", "P", "P", "P", "Ga", "Ga", "Ga", "Ga", "Ga", "As", "As", "As", "As", "As", "Ga", "Ga", "Ga", "Ga", "Ga", "P", "P", "P", "P", "P", "Ga", "Ga", "Ga", "Ga", "Ga", "As", "As", "As", "As", "As", "Ga", "Ga", "Ga", "Ga", "Ga", "P", "P", "P", "P", "P", "Ga", "As", "Ga", "Ga", "Zr", "As", "Ga", "Rh", "As", "Rh", "Rh", "As", "As", "Rh", "Rh", "Rh", "Rh", "Ga", "Rh", "Rh", "Zr", "Zr", "Rh", "Zr", "Rh", "Zr", "Zr", "Rh", "Rh", "Rh", "Rh", "Rh", "Rh", "Rh", "Rh", "Rh", "Rh", "Rh", "Zr", "Zr", "Zr", "Zr", "Zr", "Rh", "Rh", "Rh", "Rh", "Rh", "Rh", "Rh", "Rh", "Rh", "Rh", "Rh", "Rh", "Rh", "Rh", "Rh"], "cartesian_positions_angstrom": [[-4.319, 0.819, -15.948], [-10.715, -3.742, -15.916], [-4.697, -1.857, -15.891], [-10.292, -1.036, -15.875], [-1.662, 0.552, -15.832], [-7.507, -1.481, -15.802], [-5.192, -4.626, -15.826], [-1.922, -2.232, -15.849], [-7.961, -4.265, -15.69], [-7.072, 1.333, -15.584], [-5.46, 2.429, -14.209], [-5.374, -2.421, -13.883], [-10.737, -1.89, -13.808], [-8.757, -0.355, -13.669], [-3.101, -0.725, -13.708], [-6.113, -6.451, -13.696], [-5.859, -0.299, -13.637], [-3.529, -3.646, -13.509], [-0.362, -0.033, -13.519], [-6.316, -4.204, -13.015], [-9.402, -3.538, -12.96], [-1.685, -2.264, -12.964], [-4.247, 1.727, -12.404], [-7.459, -1.834, -12.259], [-7.122, 1.57, -12.204], [-4.4, -0.473, -11.484], [-4.472, -4.043, -11.264], [-11.29, -3.709, -11.161], [-7.879, -4.086, -10.912], [-4.026, -2.107, -9.775], [-3.947, 1.656, -9.736], [-7.817, -1.926, -9.739], [-3.939, -5.836, -9.719], [-7.808, 1.984, -9.724], [-1.98, -1.934, -8.372], [-9.806, -1.899, -8.313], [-5.912, -5.946, -8.306], [-5.875, 1.966, -8.269], [-5.911, -1.974, -8.247], [-9.814, -3.897, -6.966], [-1.961, -3.883, -6.97], [-5.902, -3.965, -6.951], [-5.899, 0.0, -6.924], [-1.973, -0.022, -6.954], [-7.861, -3.931, -5.61], [-7.861, 0.0, -5.61], [-3.93, -3.931, -5.61], [-3.93, 0.0, -5.61], [0.0, 0.0, -5.61], [-7.861, -1.965, -4.171], [-7.861, 1.965, -4.171], [-3.93, -1.965, -4.171], [-3.93, 1.965, -4.171], [-3.93, -5.896, -4.171], [-9.826, -1.965, -2.731], [-1.965, -1.965, -2.731], [-5.896, -1.965, -2.731], [-5.896, 1.965, -2.731], [-5.896, -5.896, -2.731], [-9.826, -3.931, -1.39], [-1.965, -3.931, -1.39], [-5.896, -3.931, -1.39], [-5.896, 0.0, -1.39], [-1.965, 0.0, -1.39], [-7.861, -3.931, -0.048], [-7.861, 0.0, -0.048], [-3.93, -3.931, -0.048], [-3.93, 0.0, -0.048], [0.0, 0.0, -0.048], [-7.861, -1.965, 1.39], [-7.861, 1.965, 1.39], [-3.93, -1.965, 1.39], [-3.93, 1.965, 1.39], [-3.93, -5.896, 1.39], [-9.826, -1.965, 2.83], [-1.965, -1.965, 2.83], [-5.896, -1.965, 2.83], [-5.896, 1.965, 2.83], [-5.896, -5.896, 2.83], [-9.826, -3.931, 4.172], [-1.965, -3.931, 4.172], [-5.896, -3.931, 4.172], [-5.896, 0.0, 4.172], [-1.965, 0.0, 4.172], [-7.861, -3.931, 5.513], [-7.861, 0.0, 5.513], [-3.93, -3.931, 5.513], [-3.93, 0.0, 5.513], [0.0, 0.0, 5.513], [-7.925, -1.969, 6.969], [-7.832, 1.969, 6.909], [-3.988, -1.954, 6.958], [-3.895, 1.974, 6.959], [-3.882, -5.905, 6.951], [-1.954, -1.909, 8.281], [-5.82, -5.92, 8.376], [-5.883, 1.987, 8.367], [-5.991, -1.962, 8.409], [-9.847, -2.031, 8.5], [-6.07, 0.055, 9.722], [-5.85, -3.957, 9.74], [-1.955, -0.024, 9.708], [-2.001, -3.802, 9.74], [-9.815, -4.02, 9.848], [-4.024, -0.383, 10.872], [-3.948, -3.166, 11.005], [-7.916, 3.751, 11.256], [-7.979, 0.662, 11.278], [-7.761, -4.76, 11.485], [-7.374, -2.101, 11.928], [-10.161, -1.575, 12.07], [-3.954, 0.632, 13.095], [-5.842, -5.852, 13.228], [-8.123, 2.25, 13.274], [-3.466, -3.811, 13.407], [-2.678, -1.551, 13.432], [-5.729, 2.335, 13.396], [-3.734, -6.8, 13.472], [-8.429, -0.458, 13.523], [-6.127, -3.486, 13.542], [-8.84, -3.241, 13.543], [-5.859, -0.92, 13.586], [-1.815, -2.795, 15.476], [-4.957, -5.151, 15.483], [-10.078, -1.599, 15.515], [-7.688, -4.782, 15.53], [-10.505, -4.391, 15.489], [-1.434, -0.026, 15.54], [-7.302, -2.024, 15.536], [-7.008, 0.75, 15.634], [-4.56, -2.463, 15.672], [-4.257, 0.279, 15.659], [-3.815, -6.749, 17.456], [-2.999, -1.239, 17.506], [-6.167, -3.619, 17.487], [-5.38, 1.905, 17.501], [-8.536, -0.452, 17.493], [-8.138, 2.316, 17.477], [-3.393, -4.002, 17.497], [-6.55, -6.356, 17.472], [-5.79, -0.86, 17.55], [-8.92, -3.225, 17.456], [-1.442, -0.066, 19.466], [-4.589, -2.431, 19.474], [-7.736, -4.788, 19.442], [-6.967, 0.739, 19.458], [-10.11, -1.64, 19.447], [-10.492, -4.385, 19.457], [-1.848, -2.804, 19.472], [-4.981, -5.186, 19.459], [-4.188, 0.331, 19.475], [-7.348, -2.027, 19.445], [-3.834, -6.757, 21.462], [-3.016, -1.246, 21.462], [-6.163, -3.624, 21.449], [-5.379, 1.905, 21.428], [-8.554, -0.439, 21.42], [-8.146, 2.271, 21.484], [-3.434, -4.004, 21.456], [-6.516, -6.356, 21.47], [-5.807, -0.836, 21.423], [-8.888, -3.21, 21.38]]}}], "notes_on_the_results": {"notes": ["in cells 1 and 2 the two interfaces together are rich in the semiconductor's anions, as the search could choose among a face's endings and add atoms; a real contact with fewer to draw on could have another barrier", "in 1 of its 2 cells the two crystals have mixed, so the interface isn't abrupt: the barrier there is that of the mixed layer found, and not of the contact's own crystal and face, and the interface energy includes the heat of that reaction, as far as this thin cell and short search let it go", "the search could add or remove atoms at the chemical potentials given, as if from a reservoir, and the interface energy includes what that gained; had the two crystals been their only source, with pure elements left over or the alloy's proportions shifted, the same cells would give 0.34 J/m², or less if those elements reacted in turn", "along (001) this ordered alloy is a stack of pure planes, and the search tried only three of each face's four endings, so which parent compound's layer meets the contact, and a surplus of up to a plane, may come from that limit or from only a slight preference"]}, "run_times": ["structure search with the learned potential PET-MAD, 3 runs (126 to 162 atoms): 700 to 1,003 s each on 16 vCPUs (AMD EPYC).", "r²SCAN relaxation in our DFT code, 2 runs (140 to 162 atoms): 151 to 217 s each on 16 vCPUs (AMD EPYC).", "r²SCAN single point in our DFT code (140 atoms): 1,099 s on 16 vCPUs (AMD EPYC).", "r²SCAN single point in our DFT code (162 atoms): 183 s on 60 vCPUs (AMD EPYC)."]}